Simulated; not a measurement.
{"formula": "Mg8Ir2Au", "space_group": "C2/m", "property": "Mössbauer parameters", "of": {"nucleus": "193Ir"}, "method": {"name": "r²SCAN", "program": "dft", "known_error": "These runs use's own PAW data, which differ from the ground state's."}, "notes": ["Spin–orbit coupling is left out, which can move the gradients at and beside Ir and Au. In our tests it moved some heavy elements' by next to nothing, and Bi's in Bi₂Se₃ by over half."], "structure": {"cell": {"a": 14.649, "b": 4.468, "c": 6.611, "beta": 113.23}, "sites": [["Mg", "4i", 0.1253, 0, 0.4397], ["Mg", "4i", 0.17, 0, 0.913], ["Mg", "4i", 0.3271, 0, 0.769], ["Mg", "4i", 0.4755, 0, 0.2651], ["Ir", "4i", 0.3065, 0, 0.3372], ["Au", "2a", 0, 0, 0]], "relaxed_in": "r²SCAN", "starting_structure": "a calculated one from the Alexandria database"}, "values": {"sites": {"Ir": {"isomer_shift_mm_per_s": 0.74, "quadrupole_splitting_mm_per_s": -1.45, "Vzz_1e21_V_per_m2": -9.03, "asymmetry": 0.52, "Vzz_axis": "at 62° to its shortest bond (to Mg)"}}}, "ground_state": {"method": "r²SCAN", "program": "dft", "energy_above_hull_meV_per_atom": 34, "magnetic_order": "none"}, "notes_on_the_results": {"notes": ["The parameters are for atoms at rest. Velocities are for the γ ray of 73 keV. The splitting has the sign of eQVzz, for the ground level's tabulated quadrupole moment Q of +751 mb (Stone, IAEA, INDC(NDS)-0833, 2021).", "By Löwdin's projections in the DFT code, Ir's d orbitals hold 8.84 electrons, and dxy + dx²−y² − (dxz + dyz)/2 − dz² is −0.01, with z along the axis of Vzz. These counts move charge from anions to cations, so they compare only between sites with like neighbours, and to about 0.03 electron. A positive imbalance makes Vzz more positive, but uneven p orbitals, which aren't counted, often outweigh it.", "The isomer shift is against Ir metal, from the density at the nucleus by a straight line that is fitted to the measured shifts of 7 sites. So few sites make the known error itself unsure, and five of them are complex ions, which we calculated in salts of our own choice."]}, "run_times": {"this_property": ["r²SCAN single point with electric field gradients (11 atoms, 1,024 k-points): 3.0 min on 4 vCPUs (Intel Xeon).", "r²SCAN single point with electric field gradients on a coarser k-mesh as a check (11 atoms, 480 k-points): 64 s on 4 vCPUs (Intel Xeon).", "r²SCAN single point (11 atoms, 480 k-points): 17 s on 16 vCPUs (AMD EPYC).", "Together these used 21 vCPU-minutes."]}}